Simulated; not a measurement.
{"case": "Be in place of Ge or Si at the interface of Si₀.₅Ge₀.₅ on Ge(001)", "method": "The results below are calculated by density functional theory, and not measured. Each follows the name of its functional. The learned potential PET-MAD relaxed 226 starting structures. From its lowest and displacements of the best, r²SCAN in our DFT code (PAW, 500 eV, Gaussian smearing of 0.1 eV) relaxed 24 to 0.02 eV/Å on a shifted 3×3 k-mesh, and gave the listed sites' values on 7×7. The cell keeps the clean superlattice's size. HSE06, also in our DFT code, ran on the whole cell at r²SCAN's structures. Its value is its difference from r²SCAN on 3×3, added to r²SCAN's. Taking that on 2×2 instead moves the energies and shifts that are given by up to 0.02 eV. For 4 of HSE06's sites our DFT code warned that a state with a gap or unpaired electrons might lie lower, which wasn't pursued. Band edges are the bulk crystal's in the same functional, placed in the cell by the potential at its atoms. For the lower density, only each region's lowest site, and any undistorted rival of a distorted one, were relaxed again by r²SCAN in a wider cell, with spin where they had it and values on 4×4. The meshes leave a change of under about 0.03 eV between the densities unresolved. A site has spin only where a moment is given. Nothing has spin–orbit coupling.", "check_against_measurements": "Eight partition energies, of B, P and As between Si or Ge and SiGe and of Be and Zn at junctions on GaAs and InP, were compared with values worked out from measured concentrations, after scaling to the measured alloy where that differed. r²SCAN had the preferred side right in all eight and missed them by 0.05 eV (root mean square), and HSE06 by 0.07 eV, against 0.12 eV for guessing no preference. Arsenic was tested only against Ge, and the values on Si are means over two ordered alloys, of which that with 25% Ge gave P no preference. No measurement tested the segregation energies to the interface itself, the shifts, the offsets, any interstitial, any other dopant or host, or any other sort of junction.", "numerical_checks": "In 13 cases at such junctions, r²SCAN single points in VASP came within 0.02 eV of our DFT code's for one segregation energy each and any shift, and a finer k-mesh moved those by up to 0.02 eV. A longer search found no lower site for that energy. In eight more, with Li, Na, Cu, Br, Tl, Pb, Sc and Cd, r²SCAN in VASP came within 0.03 eV.", "limits": "This is one ordered interface at 0 K, with one dopant atom in each cell. It has no steps, dislocations, vacancies, clusters or second phases, which can dominate a real sample, and nothing tests whether so much of the dopant would dissolve.", "interface": "Calculated figures here are r²SCAN's, unless another method is named. The cell is a coherent (001) superlattice of 28 Å of Ge and 27 Å of Si₀.₅Ge₀.₅, in the diamond structure, at r²SCAN's lattice constant of Ge (a = 5.676 Å). The Si₀.₅Ge₀.₅ is stretched by 2.3% in the plane. The Si₀.₅Ge₀.₅ is an ordered stand-in for the random alloy, in which every atom has two Ge and two Si neighbours. In r²SCAN the clean cell has a gap of only 0.28 eV on a k-mesh through Γ, so a small shift of the bands can move charge between the layers. The atoms and the period were relaxed in r²SCAN from the ideal lattice's sites. No intermixed or stepped interface was tried, and there are no dislocations.", "definitions": "The segregation energy is that of the cell with Be on the lowest site found at the interface, less that with it on the lowest found in one side's interior, both in place of Ge or Si. It is negative where the dopant prefers the interface, which reaches from about 3.7 Å under the boundary to 2.7 Å over it. The boundary is the height at which Ge, below, meets Si₀.₅Ge₀.₅. The energies in sites count from that lowest site at the interface. Every cell is neutral and has one dopant, so in an interior too the dopants form a sheet. Its carriers can pass to the other side, 1 to 2 nm away, so that reference isn't a bulk crystal's at a set Fermi level. The shift is the rise that the dopant gives to the bands of Si₀.₅Ge₀.₅ against those of Ge, from the electrostatic potential at each side's deep atoms, followed along its slope to the boundary. Only one of the cell's two interfaces is doped. An offset is the edge of Si₀.₅Ge₀.₅ less that of Ge. Be was also tried as an interstitial, with DFT only where the potential put that near the lowest. Sites that replace different atoms are compared at the chemical potentials that the crystals Ge and SiGe set.", "warnings": ["The alloy is one ordered arrangement. In r²SCAN two such alloys on Si departed from a steady trend with Ge by about 0.1 eV in the conduction offset and 0.06 eV in donors' energies, so smaller values needn't have a random alloy's sign."], "dopant_density_in_1e14_per_cm2": 1.55, "segregation_energy_eV": {"from the interior of Ge": {"r2SCAN": 0.07, "HSE06": 0.08}, "from the interior of Si₀.₅Ge₀.₅": {"r2SCAN": -0.48, "HSE06": -0.49}}, "band_offset_shift_eV": {"r2SCAN": null, "HSE06": null}, "lowest_site_at_the_interface": {"relaxed_in": "r2SCAN", "place": "the third atomic layer of Ge", "sort": "in place of Ge", "height_over_the_boundary_A": -3.5, "neighbours": "4 Ge at 2.26 Å", "replaces_atom": 69}, "partition_energy_eV": {"inside Si₀.₅Ge₀.₅ less inside Ge": {"r2SCAN": 0.55, "HSE06": 0.57}}, "band_offsets_eV": {"r2SCAN": {"clean": {"valence": -0.09, "conduction": -0.13}}, "HSE06": {"clean": {"valence": -0.11, "conduction": -0.23}}}, "at_a_lower_density_in_r2SCAN": {"dopant_density_in_1e14_per_cm2": 0.78, "segregation_energy_eV": {"from the interior of Ge": 0.08, "from the interior of Si₀.₅Ge₀.₅": -0.46}, "band_offset_shift_eV": null, "neighbours_at_the_interface": "4 Ge at 2.26 Å"}, "sites": [{"relaxed_in": "r2SCAN", "place": "the interior of Ge", "sort": "in place of Ge", "height_over_the_boundary_A": -14.9, "neighbours": "4 Ge at 2.26 Å", "replaces_atom": 37, "counts_as_the_interface": false, "energy_eV": {"r2SCAN": -0.07, "HSE06": -0.08}}, {"relaxed_in": "r2SCAN", "place": "the sixth atomic layer of Ge", "sort": "in place of Ge", "height_over_the_boundary_A": -7.8, "neighbours": "4 Ge at 2.26 Å", "replaces_atom": 57, "counts_as_the_interface": false, "energy_eV": {"r2SCAN": -0.05}}, {"relaxed_in": "r2SCAN", "place": "the third atomic layer of Ge", "sort": "in place of Ge", "height_over_the_boundary_A": -3.5, "neighbours": "4 Ge at 2.26 Å", "replaces_atom": 69, "counts_as_the_interface": true, "energy_eV": {"r2SCAN": 0.0, "HSE06": 0.0}, "band_offset_shift_eV": {"r2SCAN": null, "HSE06": null}}, {"relaxed_in": "r2SCAN", "place": "the second atomic layer of Ge", "sort": "in place of Ge", "height_over_the_boundary_A": -2.1, "neighbours": "4 Ge at 2.26 Å", "replaces_atom": 73, "counts_as_the_interface": true, "energy_eV": {"r2SCAN": 0.04, "HSE06": 0.04}, "band_offset_shift_eV": {"r2SCAN": null, "HSE06": null}}, {"relaxed_in": "r2SCAN", "place": "the first atomic layer of Ge", "sort": "in place of Ge", "height_over_the_boundary_A": -0.7, "neighbours": "1 Si at 2.24 Å and 3 Ge at 2.26 to 2.27 Å", "replaces_atom": 79, "counts_as_the_interface": true, "energy_eV": {"r2SCAN": 0.18}, "band_offset_shift_eV": {"r2SCAN": null}}, {"relaxed_in": "r2SCAN", "place": "the first atomic layer of Si₀.₅Ge₀.₅", "sort": "in place of Si", "height_over_the_boundary_A": 0.7, "neighbours": "1 Si at 2.25 Å and 3 Ge at 2.26 to 2.27 Å", "replaces_atom": 83, "counts_as_the_interface": true, "energy_eV": {"r2SCAN": 0.2}, "band_offset_shift_eV": {"r2SCAN": null}}, {"relaxed_in": "r2SCAN", "place": "the interior of Si₀.₅Ge₀.₅", "sort": "in place of Ge", "height_over_the_boundary_A": 13.0, "neighbours": "2 Si at 2.26 Å and 2 Ge at 2.28 Å", "replaces_atom": 117, "counts_as_the_interface": false, "energy_eV": {"r2SCAN": 0.5}}, {"relaxed_in": "r2SCAN", "place": "the interior of Si₀.₅Ge₀.₅", "sort": "in place of Si", "height_over_the_boundary_A": 13.0, "neighbours": "2 Si at 2.25 Å and 2 Ge at 2.27 to 2.28 Å", "replaces_atom": 119, "counts_as_the_interface": false, "energy_eV": {"r2SCAN": 0.48, "HSE06": 0.49}}], "change_in_an_electrons_potential_energy": {"about": "In r²SCAN, with the dopant on that lowest site: the median over the other atoms in slices of 4 Å, against the deep atoms of Ge.", "height_over_the_boundary_A": [-26, -22, -18, -13, -10, -6, -2, 2, 6, 10, 14, 18, 23, 26], "eV": [-0.08, -0.08, -0.07, -0.02, 0.07, 0.28, 0.38, 0.2, 0.09, 0.04, 0.0, -0.03, -0.05, -0.07]}, "why_null": ["For r²SCAN's shift, HSE06's shift, the lower density's shift and a shift in sites: the doped cell has a partly filled band or bent bands, so that the shift depends on where it's read."], "structures": {"about": "Cartesian positions in Å, both relaxed in r²SCAN. The doped one has the lowest site at the interface, and began from PET-MAD's relaxed structure. Atoms count from 1.", "cell": [[8.0271, 0.0, 0.0], [0.0, 8.0271, 0.0], [0.0, 0.0, 55.6562]], "boundary_z": 28.35, "clean": ["Ge 0.008 -0.032 0.708", "Ge 4.022 3.981 0.708", "Ge 4.005 0.029 0.694", "Ge -0.008 4.042 0.694", "Ge 2.010 0.008 2.128", "Ge 6.024 4.022 2.128", "Ge 6.017 -0.009 2.113", "Ge 2.004 4.005 2.113", "Ge 1.998 2.010 3.546", "Ge 6.011 6.024 3.546", "Ge 2.015 6.017 3.530", "Ge 6.029 2.003 3.531", "Ge 4.017 2.008 4.949", "Ge 0.003 6.022 4.949", "Ge 4.010 6.019 4.964", "Ge -0.004 2.006 4.964", "Ge 0.001 -0.003 6.376", "Ge 4.015 4.010 6.376", "Ge 4.012 0.004 6.374", "Ge -0.001 4.017 6.374", "Ge 2.007 0.002 7.794", "Ge 6.021 4.015 7.794", "Ge 6.020 -0.001 7.792", "Ge 2.006 4.013 7.792", "Ge 2.006 2.008 9.213", "Ge 6.019 6.021 9.213", "Ge 2.008 6.020 9.210", "Ge 6.022 2.007 9.210", "Ge 4.015 2.008 10.629", "Ge 0.001 6.021 10.629", "Ge 4.013 6.021 10.631", "Ge 0.000 2.008 10.631", "Ge 0.000 0.001 12.048", "Ge 4.014 4.014 12.048", "Ge 4.014 0.002 12.049", "Ge 0.001 4.015 12.049", "Ge 2.007 0.002 13.467", "Ge 6.021 4.015 13.467", "Ge 6.021 0.001 13.467", "Ge 2.008 4.015 13.467", "Ge 2.007 2.008 14.886", "Ge 6.021 6.022 14.885", "Ge 2.008 6.022 14.885", "Ge 6.021 2.008 14.885", "Ge 4.014 2.008 16.304", "Ge 0.001 6.021 16.304", "Ge 4.014 6.022 16.304", "Ge 0.001 2.009 16.304", "Ge 0.000 0.002 17.721", "Ge 4.014 4.016 17.721", "Ge 4.015 0.002 17.723", "Ge 0.001 4.015 17.724", "Ge 2.006 0.002 19.140", "Ge 6.019 4.015 19.140", "Ge 6.023 0.002 19.142", "Ge 2.009 4.016 19.142", "Ge 2.008 2.008 20.558", "Ge 6.022 6.021 20.558", "Ge 2.007 6.023 20.560", "Ge 6.021 2.010 20.560", "Ge 4.013 2.005 21.979", "Ge 0.000 6.018 21.978", "Ge 4.016 6.025 21.976", "Ge 0.002 2.012 21.976", "Ge -0.003 0.003 23.388", "Ge 4.011 4.016 23.388", "Ge 4.018 0.000 23.404", "Ge 0.004 4.013 23.403", "Ge 1.999 -0.002 24.807", "Ge 6.013 4.011 24.807", "Ge 6.030 0.005 24.822", "Ge 2.016 4.018 24.821", "Ge 2.011 2.000 26.224", "Ge 6.025 6.013 26.224", "Ge 2.005 6.030 26.239", "Ge 6.018 2.016 26.239", "Ge 4.007 1.978 27.658", "Ge -0.007 5.991 27.659", "Ge 4.023 6.053 27.644", "Ge 0.010 2.039 27.644", "Ge -0.031 0.010 29.034", "Ge 3.982 4.023 29.034", "Si 4.040 -0.006 29.048", "Si 0.026 4.007 29.048", "Ge 2.024 -0.031 30.397", "Ge 6.037 3.982 30.397", "Si 6.000 0.026 30.411", "Si 1.986 4.040 30.411", "Ge 2.036 2.024 31.762", "Ge 6.049 6.037 31.763", "Si 1.978 6.001 31.776", "Si 5.992 1.987 31.776", "Si 4.031 1.984 33.140", "Si 0.017 5.998 33.140", "Ge 3.994 6.042 33.127", "Ge -0.020 2.029 33.127", "Ge -0.025 -0.020 34.498", "Ge 3.989 3.993 34.498", "Si 4.034 0.017 34.499", "Si 0.020 4.031 34.499", "Ge 2.027 -0.025 35.862", "Ge 6.040 3.989 35.862", "Si 5.998 0.020 35.864", "Si 1.985 4.033 35.864", "Ge 2.028 2.027 37.227", "Ge 6.042 6.040 37.227", "Si 1.984 5.998 37.229", "Si 5.997 1.986 37.229", "Si 4.032 1.985 38.594", "Si 0.019 5.999 38.593", "Ge 3.991 6.041 38.592", "Ge -0.023 2.028 38.591", "Ge -0.024 -0.022 39.957", "Ge 3.990 3.991 39.958", "Si 4.032 0.019 39.957", "Si 0.019 4.033 39.957", "Ge 2.026 -0.023 41.322", "Ge 6.041 3.991 41.322", "Si 5.998 0.020 41.322", "Si 1.984 4.034 41.322", "Ge 2.027 2.028 42.687", "Ge 6.040 6.042 42.687", "Si 1.984 5.999 42.687", "Si 5.998 1.985 42.686", "Si 4.032 1.986 44.051", "Si 0.019 5.999 44.052", "Ge 3.990 6.041 44.051", "Ge -0.024 2.028 44.051", "Ge -0.023 -0.023 45.417", "Ge 3.990 3.991 45.417", "Si 4.032 0.020 45.415", "Si 0.018 4.034 45.415", "Ge 2.028 -0.022 46.781", "Ge 6.041 3.992 46.782", "Si 5.997 0.020 46.780", "Si 1.983 4.034 46.780", "Ge 2.026 2.029 48.146", "Ge 6.039 6.043 48.146", "Si 1.984 5.998 48.144", "Si 5.998 1.985 48.144", "Si 4.033 1.988 49.509", "Si 0.019 6.002 49.509", "Ge 3.988 6.038 49.511", "Ge -0.025 2.025 49.510", "Ge -0.021 -0.023 50.881", "Ge 3.993 3.990 50.882", "Si 4.030 0.021 50.868", "Si 0.016 4.034 50.868", "Ge 2.034 -0.018 52.246", "Ge 6.048 3.996 52.246", "Si 5.991 0.019 52.233", "Si 1.977 4.032 52.233", "Ge 2.022 2.038 53.612", "Ge 6.037 6.051 53.611", "Si 1.986 5.993 53.598", "Si 5.999 1.980 53.598", "Si 4.039 2.013 54.960", "Si 0.026 6.026 54.961", "Ge 3.981 6.011 54.974", "Ge -0.033 1.997 54.974"], "doped": ["Ge 0.005 -0.041 0.733", "Ge 4.019 3.973 0.733", "Ge 4.002 0.021 0.719", "Ge -0.011 4.034 0.719", "Ge 2.007 -0.001 2.158", "Ge 6.021 4.013 2.158", "Ge 6.014 -0.017 2.143", "Ge 2.001 3.996 2.143", "Ge 1.994 2.001 3.580", "Ge 6.008 6.015 3.580", "Ge 2.012 6.008 3.565", "Ge 6.025 1.995 3.565", "Ge 4.013 1.999 4.987", "Ge 0.000 6.013 4.987", "Ge 4.006 6.010 5.003", "Ge -0.007 1.997 5.003", "Ge -0.003 -0.012 6.419", "Ge 4.011 4.001 6.420", "Ge 4.008 -0.005 6.417", "Ge -0.005 4.008 6.418", "Ge 2.003 -0.008 7.843", "Ge 6.017 4.006 7.844", "Ge 6.016 -0.010 7.841", "Ge 2.002 4.003 7.841", "Ge 2.001 1.998 9.266", "Ge 6.015 6.012 9.267", "Ge 2.004 6.011 9.264", "Ge 6.018 1.997 9.265", "Ge 4.010 1.998 10.688", "Ge -0.003 6.012 10.688", "Ge 4.009 6.012 10.690", "Ge -0.004 1.997 10.691", "Ge -0.003 -0.009 12.114", "Ge 4.009 4.004 12.113", "Ge 4.009 -0.008 12.114", "Ge -0.004 4.005 12.113", "Ge 2.003 -0.008 13.540", "Ge 6.016 4.005 13.536", "Ge 6.016 -0.009 13.537", "Ge 2.003 4.005 13.536", "Ge 2.003 2.000 14.962", "Ge 6.016 6.011 14.959", "Ge 2.003 6.010 14.962", "Ge 6.016 1.999 14.959", "Ge 4.011 1.999 16.384", "Ge -0.006 6.011 16.383", "Ge 4.011 6.011 16.384", "Ge -0.006 2.000 16.383", "Ge -0.003 -0.008 17.802", "Ge 4.012 4.005 17.808", "Ge 4.009 -0.008 17.804", "Ge -0.005 4.005 17.809", "Ge 2.002 -0.008 19.225", "Ge 6.016 4.005 19.237", "Ge 6.017 -0.008 19.225", "Ge 2.004 4.006 19.226", "Ge 2.004 1.999 20.646", "Ge 6.018 6.017 20.651", "Ge 2.004 6.013 20.647", "Ge 6.018 1.993 20.652", "Ge 4.010 1.956 22.073", "Ge -0.003 6.052 22.074", "Ge 4.011 6.057 22.072", "Ge -0.001 1.960 22.073", "Ge 0.146 -0.007 23.553", "Ge 3.983 4.007 23.436", "Ge 3.871 -0.008 23.562", "Ge 0.023 4.005 23.448", "Be 2.003 -0.012 24.835", "Ge 6.009 4.004 24.834", "Ge 6.027 -0.004 24.778", "Ge 2.010 4.008 24.919", "Ge 2.005 1.843 26.117", "Ge 6.021 6.029 26.232", "Ge 1.999 6.167 26.131", "Ge 6.016 1.984 26.246", "Ge 3.962 1.969 27.616", "Ge 0.032 5.985 27.615", "Ge 3.976 6.046 27.603", "Ge 0.047 2.030 27.603", "Ge -0.034 0.001 28.998", "Ge 3.975 4.015 28.993", "Si 4.037 -0.013 29.012", "Si 0.031 4.000 29.006", "Ge 2.021 -0.038 30.364", "Ge 6.037 3.975 30.350", "Si 5.997 0.019 30.374", "Si 1.985 4.033 30.376", "Ge 2.032 2.017 31.731", "Ge 6.046 6.029 31.724", "Si 1.976 5.994 31.743", "Si 5.989 1.981 31.737", "Si 4.029 1.980 33.107", "Si 0.014 5.990 33.107", "Ge 3.992 6.034 33.094", "Ge -0.024 2.024 33.095", "Ge -0.029 -0.027 34.466", "Ge 3.987 3.987 34.468", "Si 4.033 0.011 34.468", "Si 0.016 4.024 34.471", "Ge 2.024 -0.031 35.833", "Ge 6.037 3.983 35.837", "Si 5.996 0.014 35.838", "Si 1.982 4.027 35.837", "Ge 2.025 2.020 37.202", "Ge 6.039 6.034 37.204", "Si 1.981 5.993 37.204", "Si 5.995 1.979 37.206", "Si 4.029 1.978 38.573", "Si 0.016 5.992 38.573", "Ge 3.988 6.035 38.571", "Ge -0.025 2.021 38.571", "Ge -0.026 -0.029 39.941", "Ge 3.987 3.985 39.940", "Si 4.030 0.013 39.941", "Si 0.017 4.026 39.941", "Ge 2.024 -0.029 41.309", "Ge 6.038 3.984 41.308", "Si 5.995 0.013 41.309", "Si 1.982 4.027 41.309", "Ge 2.024 2.021 42.677", "Ge 6.038 6.035 42.677", "Si 1.982 5.992 42.677", "Si 5.995 1.979 42.676", "Si 4.030 1.979 44.045", "Si 0.016 5.992 44.045", "Ge 3.988 6.034 44.045", "Ge -0.026 2.021 44.045", "Ge -0.026 -0.029 45.414", "Ge 3.988 3.984 45.414", "Si 4.030 0.013 45.412", "Si 0.016 4.026 45.412", "Ge 2.025 -0.029 46.781", "Ge 6.039 3.985 46.782", "Si 5.995 0.013 46.780", "Si 1.981 4.026 46.780", "Ge 2.024 2.022 48.149", "Ge 6.037 6.036 48.150", "Si 1.982 5.992 48.148", "Si 5.995 1.978 48.148", "Si 4.030 1.981 49.516", "Si 0.017 5.994 49.516", "Ge 3.986 6.031 49.518", "Ge -0.027 2.018 49.518", "Ge -0.023 -0.030 50.892", "Ge 3.990 3.983 50.892", "Si 4.027 0.014 50.879", "Si 0.014 4.027 50.879", "Ge 2.032 -0.026 52.260", "Ge 6.046 3.988 52.260", "Si 5.988 0.011 52.247", "Si 1.975 4.024 52.247", "Ge 2.020 2.029 53.629", "Ge 6.034 6.043 53.629", "Si 1.983 5.985 53.616", "Si 5.997 1.972 53.616", "Si 4.036 2.005 54.982", "Si 0.023 6.018 54.982", "Ge 3.979 6.002 54.995", "Ge -0.035 1.989 54.995"]}, "run_times": ["r²SCAN relaxation in our DFT code, 25 runs (160 atoms): 175 to 619 s each on 16 vCPUs (AMD EPYC, Intel Xeon).", "search of the dopant's sites with the learned potential PET-MAD (160 atoms): 406 s on 16 vCPUs (AMD EPYC).", "r²SCAN single point in our DFT code, 12 runs (2 to 160 atoms): 6 to 197 s each on 16 vCPUs (AMD EPYC).", "r²SCAN single point in our DFT code, 17 runs (160 atoms): 155 to 298 s each on 32 vCPUs (AMD EPYC).", "HSE06 single point in our DFT code, 5 runs (160 atoms): 229 to 334 s each on 60 vCPUs (AMD EPYC, Intel Xeon).", "HSE06 single point in our DFT code, 5 runs (160 atoms): 129 to 171 s each on 32 vCPUs (AMD EPYC).", "HSE06 single point in our DFT code, 2 runs (2 to 8 atoms): 15 to 19 s each on 16 vCPUs (AMD EPYC).", "r²SCAN relaxation in our DFT code, 4 runs (320 atoms): 155 to 364 s each on 32 vCPUs (AMD EPYC).", "r²SCAN single point in our DFT code, 4 runs (320 atoms): 229 to 485 s each on 60 vCPUs (Intel Xeon).", "r²SCAN band edges of a bulk crystal in our DFT code, 4 runs (2 to 8 atoms): 4 to 16 s each on 16 vCPUs (AMD EPYC).", "HSE06 band edges of a bulk crystal in our DFT code, 2 runs (2 to 8 atoms): 6 to 23 s each on 16 vCPUs (AMD EPYC)."]}